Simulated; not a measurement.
{"formula": "Ni3Ir", "space_group": "I4/mmm", "property": "Mössbauer parameters", "of": {"nucleus": "193Ir"}, "method": {"name": "r²SCAN", "program": "dft", "known_error": "These runs use the DFT code's usual PAW data, as the ground state did."}, "notes": ["The hyperfine field rests on the calculated magnetic order, leaves out its orbital and dipolar parts, which can be as large, and isn't given as a value. It has hardly been tested at this nucleus, and may be several times off.", "Spin–orbit coupling is left out, which can move the gradients at and beside Ir. In our tests it moved some heavy elements' by next to nothing, and Bi's in Bi₂Se₃ by over half.", "The gradients are those of the magnetic state, whose order, uneven filling of the orbitals or slight distortion can give a site a gradient or an asymmetry that the structure's symmetry forbids.", "The remaining notes are on the crystal's structure and ground state.", "The magnetic orders were compared without spin–orbit coupling, which is strong on Ir, and can change which is lowest.", "r²SCAN can give a metal moments that are too large, or that the real one lacks, and can choose the wrong order."], "structure": {"cell": {"a": 3.579, "c": 7.241}, "sites": [["Ni", "2a", 0, 0, 0], ["Ni", "4d", 0, 0.5, 0.25], ["Ir", "2b", 0, 0, 0.5]], "relaxed_in": "r²SCAN", "starting_structure": "a calculated one from the Alexandria database"}, "values": {"sites": {"Ir": {"isomer_shift_mm_per_s": 0.7, "quadrupole_splitting_mm_per_s": -0.46, "Vzz_1e21_V_per_m2": -2.99, "asymmetry": 0, "Vzz_axis": "along c", "contact_hyperfine_field_T": null}}}, "ground_state": {"method": "r²SCAN", "program": "dft", "energy_above_hull_meV_per_atom": 24, "magnetic_order": "ferromagnetic"}, "notes_on_the_results": {"notes": ["The parameters are for atoms at rest. Velocities are for the γ ray of 73 keV. The splitting has the sign of eQVzz, for the ground level's tabulated quadrupole moment Q of +751 mb (Stone, IAEA, INDC(NDS)-0833, 2021).", "At Ir the calculation gives a contact hyperfine field of −68.6 T, counted as positive along the crystal's net spin moment.", "By Löwdin's projections in the DFT code, Ir's d orbitals hold 8.11 electrons, and dxy + dx²−y² − (dxz + dyz)/2 − dz² is −0.03, with z along the axis of Vzz. These counts move charge from anions to cations, so they compare only between sites with like neighbours, and to about 0.03 electron. A positive imbalance makes Vzz more positive, but uneven p orbitals, which aren't counted, often outweigh it.", "The isomer shift is against Ir metal, from the density at the nucleus by a straight line that is fitted to the measured shifts of 7 sites. So few sites make the known error itself unsure, and five of them are complex ions, which we calculated in salts of our own choice.", "The remaining notes are on the crystal's structure and ground state.", "Another structure of this formula, one from Alexandria in space group Pnma, lies 9 meV per atom below the crystal."]}, "run_times": {"this_property": ["r²SCAN single point with electric field gradients (4 atoms, 21,296 k-points, spin-polarised): 95 s on 16 vCPUs (Intel Xeon).", "r²SCAN single point with electric field gradients on a coarser k-mesh as a check (4 atoms, 8,192 k-points, spin-polarised): 2.1 min on 4 vCPUs (Intel Xeon).", "r²SCAN single point (4 atoms, 4,800 k-points, spin-polarised): 84 s on 4 vCPUs (AMD EPYC).", "Together these used 39 vCPU-minutes."]}}